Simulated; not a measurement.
{"formula": "TiVCo2", "space_group": "P4/mmm", "property": "plasma frequency and Fermi velocity", "method": {"name": "r²SCAN", "program": "The DFT code and BoltzTraP2 26.3.1", "known_error": "In our tests on 28 metals, its plasma frequencies missed the measured ones by 13% in the median and were mostly too high, most of all in the magnets Fe and FeSn, at 1.7 and 2.6 times the measured."}, "notes": ["BoltzTraP2 interpolated the bands from 357 irreducible k-points. The sums over the Fermi surface are at 300 K, without spin–orbit coupling. The plasma frequency is Drude's, unscreened. All electrons are taken to have one mean free path λ, which isn't calculated. Correlations that make electrons heavier are left out.", "These are the figures of the magnetic order that is given, and can change much with that order.", "The remaining notes are on the crystal's structure and ground state.", "r²SCAN puts the magnetic metals Cr, Fe and Co too low in energy beside many of their compounds, so one that has been made can seem unstable, most of all where that element is among its competing phases.", "r²SCAN can give a metal moments that are too large, or that the real one lacks, and can choose the wrong order."], "values": {"plasma_frequency_eV": 3.68, "rms_fermi_velocity_1e5_m_per_s": 2.93, "resistivity_times_mean_free_path_1e-16_ohm_m2": 12.3, "lowest_plasma_frequency_eV": 3.63, "highest_plasma_frequency_eV": 3.71, "resistivity_times_mean_free_path_along_best_axis_1e-16_ohm_m2": 12.2, "resistivity_times_mean_free_path_along_worst_axis_1e-16_ohm_m2": 12.5, "spin_polarisation_of_current_percent": 40}, "structure": {"cell": {"a": 4.148, "c": 2.951}, "sites": [["Ti", "1a", 0, 0, 0], ["V", "1c", 0.5, 0.5, 0], ["Co", "2e", 0, 0.5, 0.5]], "relaxed_in": "r²SCAN", "starting_structure": "a calculated one from the Alexandria database"}, "ground_state": {"method": "r²SCAN", "program": "dft", "energy_above_hull_meV_per_atom": 12, "magnetic_order": "ferromagnetic"}, "notes_on_the_results": {"notes": ["The plasma frequency is 3.71 eV in the ab plane and 3.63 along c, with a root mean square of 3.68.", "The resistivity times λ is 12.2 × 10⁻¹⁶ Ω m² in the ab plane and 12.5 along c, with a harmonic mean of 12.3.", "The mean plasma frequency is 3.09 eV for the majority spin and 2.01 eV for the minority spin, which add in squares. In these sums the two spins have 0.70 and 0.07 states per eV and atom, with root-mean-square velocities of 2.57 and 5.30 × 10⁵ m/s. With one relaxation time, the current's spin polarisation is 40%, in favour of the majority spin."]}, "run_times": {"this_property": ["r²SCAN single point with band energies, 3 runs (4 atoms, 4,312 k-points, spin-polarised): from 14 s (bands at 150 k-points) to 19 s (bands at 320 k-points) on 16 vCPUs (Intel Xeon), summing to 49 s.", "BoltzTraP2, band interpolation and Boltzmann transport, 2 runs (4 atoms, 11 bands): 5 s (150 irreducible k-points) and 7 s (357 irreducible k-points) on 4 vCPUs (AMD EPYC).", "Together these used 14 vCPU-minutes."]}}